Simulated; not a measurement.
{"formula": "Sc2SiO4(CO3)", "space_group": "P-1", "property": "relaxed structure and formation energy", "method": {"name": "r²SCAN", "program": "dft", "known_error": "On oxides and halides in our tests, it missed measured formation enthalpies by 0.07 eV per atom and volumes by 1% on average. Its competing phases and elements may have used any of our builds. Put on one zero, their energies agreed within 0.13 meV per atom in nine of ten, but about one magnetic run in fifty ended in another state."}, "notes": ["A learned potential took the relaxation's first steps, and DFT finished it. No distortion of lower symmetry was looked for, except any that an order of spins or orbitals brings, so the crystal may be unstable against one.", "The hull is built from a list of measured and predicted phases of these elements, in the same method. Most of those were relaxed by a learned potential and then loosely by DFT, which in a few left the potential's cell as it was.", "In our tests the cohesive energies of 22 transition metals missed by 0.4 eV per atom on average, and a compound carries its elements' errors in proportion.", "A label such as Sc1 counts that element's sites, in the structure's order.", "Our list of phases has no other structure of this formula, so none was compared.", "The gap in r²SCAN is typically 20 to 30% too narrow, by our tests."], "values": {"formation_energy_eV_per_atom": -2.967, "energy_above_hull_meV_per_atom": 4, "cohesive_energy_eV_per_atom": 6.62, "band_gap_eV": 4.33, "gap_is_direct": false, "least_direct_gap_eV": 4.46, "density_g_per_cm3": 3.62, "volume_Å3_per_atom": 10.1, "magnetic_order": "none", "dimensions_of_bonding": 3, "is_polar": false, "nearest_neighbours_Å": {"C–O": 1.27, "Si–O": 1.61, "Sc–O": 2.07}, "neighbours": {"Sc1": "8 O at 2.08 to 2.41 Å", "Sc2": "7 O at 2.07 to 2.28 Å [1 more O at 2.96 Å]", "Si": "4 O (1 at 1.61, 2 at 1.62 and 1 at 1.66 Å) [SiO₄ tetrahedron, angles 99 to 115°]", "C": "3 O (1 at 1.27, 1 at 1.28 and 1 at 1.30 Å)", "O1, O5 and O6": "1 Si at 1.61 to 1.62 Å and 2 Sc at 2.07 to 2.27 Å", "O2, O4 and O7": "1 C at 1.27 to 1.30 Å and 2 Sc at 2.17 to 2.41 Å", "O3": "1 Si at 1.66 Å and 3 Sc (1 at 2.17, 1 at 2.33 and 1 at 2.36 Å)"}, "shortest_distances_of_other_pairs_Å": {"Sc–Si": 2.93, "Sc–Sc": 3.3, "Si–Si": 3.72}, "lowest_mixture_of_other_formulas": [{"formula": "Sc2Si2O7", "space_group": "C2/m", "share_of_atoms": 0.5, "formation_energy_eV_per_atom": -3.441, "structure_is_from": "the Materials Project"}, {"formula": "Sc2(CO3)3", "space_group": "I2_13", "share_of_atoms": 0.424, "formation_energy_eV_per_atom": -2.26, "structure_is_by_analogy": true}, {"formula": "Sc2O3", "space_group": "Ia-3", "share_of_atoms": 0.076, "formation_energy_eV_per_atom": -3.857, "structure_is_from": "the Materials Project"}], "energy_above_that_mixture_meV_per_atom": 4}, "structure": {"cell": {"a": 6.194, "b": 6.33, "c": 6.38, "alpha": 94.26, "beta": 94.84, "gamma": 116.1}, "sites": [["Sc", "2i", 0.25, 0.3091, 0.0831], ["Sc", "2i", 0.2506, 0.8229, 0.3289], ["Si", "2i", 0.2321, 0.751, 0.8388], ["C", "2i", 0.3012, 0.2645, 0.5798], ["O", "2i", 0.0406, 0.4599, 0.2325], ["O", "2i", 0.1461, 0.2491, 0.7033], ["O", "2i", 0.1722, 0.913, 0.019], ["O", "2i", 0.2314, 0.1663, 0.3838], ["O", "2i", 0.358, 0.9003, 0.652], ["O", "2i", 0.4042, 0.6497, 0.9541], ["O", "2i", 0.4726, 0.6296, 0.3529]], "relaxed_in": "r²SCAN", "before_relaxation": {"source": "a guess, made by putting other elements into another crystal's structure, and relaxing or resizing it with learned potentials", "space_group": "P-1", "cell": {"a": 6.183, "b": 6.343, "c": 6.383, "alpha": 94.38, "beta": 94.85, "gamma": 116.07}, "sites": [["Sc", "2i", 0.2492, 0.3098, 0.0819], ["Sc", "2i", 0.2497, 0.8228, 0.3283], ["Si", "2i", 0.2321, 0.751, 0.838], ["C", "2i", 0.3006, 0.2651, 0.5791], ["O", "2i", 0.0405, 0.4604, 0.2335], ["O", "2i", 0.1455, 0.249, 0.7032], ["O", "2i", 0.1706, 0.9121, 0.0178], ["O", "2i", 0.2307, 0.1668, 0.3836], ["O", "2i", 0.3578, 0.8995, 0.6511], ["O", "2i", 0.4049, 0.6506, 0.9541], ["O", "2i", 0.4728, 0.6291, 0.353]]}}, "notes_on_the_results": {"notes": ["Through its 8 O, Sc1 shares edges with 5 Sc and 1 Si, and corners with 3 Si and 3 C. Through its 7 O, Sc2 shares edges with 4 Sc, and corners with 4 Si and 3 C. Through its 4 O, Si shares an edge with 1 Sc, and corners with 7 Sc. Through its 3 O, C shares corners with 6 Sc.", "The formation energy is relative to hcp Sc (ferromagnetic in r²SCAN, unlike the real metal; the moments lower that metal by about 40 meV per Sc atom), diamond Si, graphite and O₂ molecules.", "The relaxed crystal is itself among the listed phases, one built by analogy with a form of Y₂SiCO₇.", "No moments survive from a start with parallel spins.", "The band gap is indirect, from the zone-boundary point k = (0, 0.5, −0.5) to the zone-boundary point k = (0.5, 0, 0). The least direct gap lies at a point near k = (0.38, 0.09, 0.23). Here k is in the reciprocal axes of the conventional cell."]}, "run_times": {"relaxation_and_ground_state": ["The learned potential PET-MAD, first guess at the structure, which DFT may not use (22 atoms): 20 s on 4 vCPUs (AMD EPYC).", "r²SCAN single point, 2 runs (22 atoms): 7 s (48 k-points, spin-polarised) and 13 s (210 k-points) on 16 vCPUs (AMD EPYC).", "r²SCAN relaxation (22 atoms, 48 k-points, 6 steps): 17 s on 16 vCPUs (AMD EPYC).", "r²SCAN single point with band energies, 3 runs (22 atoms, 48 k-points): from 7 s (bands at 45 k-points) to 14 s (bands at 191 k-points) on 16 vCPUs (AMD EPYC), summing to 29 s.", "Together these used 19 vCPU-minutes."]}}